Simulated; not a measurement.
{"formula": "BaRh", "space_group": "R-3m", "property": "magnetic moments under pressure", "method": {"name": "r²SCAN+rVV10, from cells of slightly less and more volume with the shape and atoms relaxed, at 0 K", "program": "dft", "known_error": "In our tests of r²SCAN on three strongly magnetic metals, the net moment's fall with pressure was within 12% of the measured one in two of them, but three times too small in YFe₂, and in 29 crystals whose d ln m/d ln V was 1 or more, another meta-GGA found no magnetic order in half, and typically differed by a factor of two in the rest."}, "notes": ["Its molecules, chains or layers are only weakly bound to one another, so the modulus, and any slope per GPa, is rough.", "The remaining notes are on the crystal's structure and ground state.", "r²SCAN+rVV10 can give a metal moments that are too large, or that the real one lacks, and can choose the wrong order."], "caution": "Some of these results are doubtful; see the notes after them.", "structure": {"cell": {"a": 4.386, "c": 25.394}, "sites": [["Ba", "6c", 0, 0, 0.0817], ["Rh", "6c", 0, 0, 0.3332]], "relaxed_in": "r²SCAN+rVV10", "starting_structure": "a calculated one from the Alexandria database"}, "values": {"log_moment_slope_with_log_volume": -0.28, "hydrostatic_bulk_modulus_GPa": 16.4}, "ground_state": {"method": "r²SCAN+rVV10", "program": "dft", "energy_above_hull_meV_per_atom": 11, "magnetic_order": "ferromagnetic"}, "notes_on_the_results": {"notes": ["With 2% less and more volume (steps of 0.02 in ln V), and the shape and atoms relaxed, in the same magnetic order, the pressure changes by +0.34 and −0.32 GPa, which is a bulk modulus of 16.4 GPa. Each 1% of volume changes a by 0.13% and c by 0.74%.", "The integral of the spin density's size, which is 0.43 μB per atom, changes by +0.40% when squeezed and by −0.74% when stretched, so d ln m/d ln V is −0.28. The net moment changes by +0.007 and −0.010 μB per formula unit.", "Its elastic constants didn't settle whether the structure is mechanically stable, and these results are for it with its symmetry kept.", "The remaining notes are on the crystal's structure and ground state.", "The ground state leaves out spin–orbit coupling, which is strong on Rh, and can change or remove the moments, and with them the order and any gap."]}, "run_times": {"this_property": ["r²SCAN+rVV10 relaxation in a fixed cell, 5 runs (4 atoms, 1,728 k-points, spin-polarised): from 23 s (1 step) to 33 s (3 steps) on 16 vCPUs (AMD EPYC), summing to 2.3 min."]}}